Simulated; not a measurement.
{"formula": "Sc5PtCu2", "space_group": "I4/mcm", "property": "Bader charges", "method": {"name": "r²SCAN, with Bader's analysis of the density", "program": "our DFT code", "known_error": "In our tests on over 100 crystals, our DFT code's and VASP's mean charges of an element differed by 0.01 e in the median, and by about 0.3 e at most, in perchlorates, where our DFT code's match a calculation with all the electrons."}, "notes": ["Sites are numbered by element in the order of the structure's list, and are given only where an element's atoms differ by 0.05 e or more.", "A Bader charge is not an oxidation state: in a salt it's usually smaller, and in an alloy it also counts how the atoms share the space.", "Our own script averages the atoms' charges, and gives any maximum of the density on a bond between two like atoms of a non-metal or metalloid to those atoms.", "Electrons between the atoms, as in an electride, count as an atom's unless the density has a maximum there.", "The values leave out spin–orbit coupling."], "values": {"mean_charges_e": {"Sc": 1.41, "Pt": -3.39, "Cu": -1.84}, "charges_of_unlike_sites_e": {"Sc1": 1.31, "Sc2": 1.44}, "mean_basin_volumes_Å3": {"Sc": 13.0, "Pt": 40.1, "Cu": 25.2}}, "structure": {"cell": {"a": 6.618, "c": 14.178}, "sites": [["Sc", "4c", 0, 0, 0], ["Sc", "16l", 0.1727, 0.6727, 0.1507], ["Pt", "4a", 0, 0, 0.25], ["Cu", "8h", 0.375, 0.875, 0]], "relaxed_in": "r²SCAN", "starting_structure": "a calculated one from the Alexandria database"}, "ground_state": {"method": "r²SCAN", "program": "our DFT code", "energy_above_hull_meV_per_atom": 42, "magnetic_order": "none"}, "run_times": {"this_property": ["Our DFT code, r²SCAN single point with Bader charges (16 atoms, 288 k-points): 93 s on 4 vCPUs (Intel Xeon)."]}}